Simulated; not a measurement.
{"formula": "Y3Al5O12", "space_group": "Ia-3d", "property": "point defect", "of": {"defect": "La on Y's site"}, "method": {"name": "r²SCAN supercell at one k-point, searched from several starting structures in PBEsol, corrected for its size, and set against HSE06's band edges", "program": "VASP 6.6.1, with our DFT code for the band edges and the permittivity, and pydefect 0.10.1 for the correction", "known_error": "This sort of defect wasn't checked systematically, but donors' levels deeper than 0.1 eV were 0.4 eV from measured ones on average, and anion vacancies' 0.6 eV; formation energies were 0.5 eV off for Schottky and Frenkel pairs, nearly all in halides, and a like calculation of neutral oxygen vacancies was 0.8 eV off."}, "notes": ["Where La has a partly filled d or f shell, its levels are less sure, since r²SCAN misplaces such a shell.", "O₂ is taken as no richer than at 1000 K and 1 bar, and all else is at 0 K.", "An electron that might trap itself beside it wasn't sought. Only the nearest neighbours are listed, so longer bonds may be left out. HSE06 often makes so wide a gap too narrow, by a few tenths of an eV or, in the widest, by over 2 eV, so levels may lie further from one edge or both than is given, and one just inside the true gap may be missed. The edges' error also passes into the formation energies of charged states, and of those with a shallow or localised carrier.", "The remaining notes are on the crystal's structure and ground state.", "The gap in r²SCAN is typically 20 to 30% too narrow, by our tests."], "caution": "Some of these results are doubtful; see the notes after them.", "structure": {"cell": {"a": 12.01}, "sites": [["Y", "24c", 0.125, 0, 0.25], ["Al", "16a", 0, 0, 0], ["Al", "24d", 0.375, 0, 0.25], ["O", "96h", 0.0307, 0.0504, 0.6489]], "relaxed_in": "r²SCAN", "starting_structure": "a measured one from the Crystallography Open Database"}, "values": {"host_band_gap_eV": 6.25, "stable_charges": [0], "further_charges_may_be_stable": true, "transition_levels": [], "formation_energy_with_fermi_level_at_valence_band_top_eV": {"0": 0.65}, "formation_energy_with_fermi_level_in_mid_gap_eV": 0.65, "growth_for_these_energies": {"favours_the_defect": "most", "chemical_potentials_from_elements_at_0_K_eV": {"La": -8.16, "Y": -8.41}, "in_equilibrium_with": ["solid Al₂O₃ from the Materials Project", "solid LaAlO₃ from the Materials Project"]}}, "ground_state": {"method": "r²SCAN", "program": "our DFT code", "energy_above_hull_meV_per_atom": 0, "magnetic_order": "none"}, "notes_on_the_results": {"notes": ["Charges from +2 to −2 were calculated, in a supercell of 80 atoms whose images lie 10.4 Å apart. There, at one mean-value k-point, away from Γ, VASP relaxed 22 defect structures with PBEsol, and then, with r²SCAN, the best at each charge that the defect held. A relaxation stops, often at its first step in the second functional, once it is predicted to gain under 4 meV more in the first or 8 meV in the second, and that gain is counted. One that runs out of steps may have up to 50 meV left. The size correction (after Kumagai and Oba) uses a static permittivity of 11.1.", "Aligned by the mean electrostatic potential, HSE06's valence-band top lies 0.84 eV below r²SCAN's, and its conduction-band bottom 0.31 eV above r²SCAN's, whose gap is 5.11 eV with the supercell's settings. Unless it is said below, a deep level stays put while those edges move, so its depth changes by that edge's shift.", "With r²SCAN, VASP also ran the states that are stable or nearly so in a larger supercell, of 160 atoms whose images lie 12.0 Å apart, but at a charge of −1, a carrier that was held in the first cell didn't stay localised there. So they all keep the first cell's energies, of which that state's is less sure than usual.", "At a charge of 0, it has 8 O at 2.40 to 2.51 Å, where Y had 8 O at 2.31 to 2.44 Å. At a charge of −1, with one unpaired electron and 80% of the atoms' spin on one La and four Y, it has 8 O at 2.42 to 2.53 Å, where Y had 8 O at 2.31 to 2.44 Å. At a charge of +1 the defect has the localised hole. It is shared by two O, which close from 2.85 to 2.49 Å and hold 45% and 36% of its orbital.", "At a charge of +2 it or the atoms near it can rearrange, but the best such structure that was found misses being stable by 0.61 eV where it comes nearest: it has 8 O at 2.38 to 2.54 Å, where Y had 8 O at 2.31 to 2.44 Å, and lies 0.3 Å off the site, and 2 O atoms have moved 0.7 Å off their sites, and two O have formed a bond of 1.52 Å.", "The following capture's numbers are only for information, and aren't settled, since the energy of one of its two charges isn't. At a charge of +1 the defect can capture an electron from the conduction-band bottom, which frees 5.45 eV. The atoms then move, by 2.1 amu^½ Å in mass-weighted distance, and give 1.27 eV to phonons, so the emission peaks at 4.17 eV. Of that relaxation, 0.40 eV is the correction for the cell's size, mostly for the ions' polarisation beyond it. The motion and its forces are only those within the cell. By the forces that set off that motion, the phonons' mean energy is 64 meV, and so the Huang–Rhys factor is 20. That makes the band 0.67 eV wide at half its height in the cold, and 0.73 eV at 300 K. The two states' parabolas cross 3.4 eV up, which is the classical barrier to capture without light. Any error in HSE06's gap passes into these energies.", "At a charge of −1, but for the move of the conduction-band bottom to HSE06's, electrons are bound hardly more deeply than in the perfect crystal, if at all, and may lie on the host. So that charge isn't counted. A hole traps itself beside it by 0.81 eV, and in the perfect crystal by 0.69 eV, so the defect hardly binds it, and the energy and levels at a charge of +1 aren't counted. Whether a charge more negative than 0 is stable isn't known, since that turns on an energy that this method can't give.", "These numbers aren't settled, and are only for information. With the Fermi level at the valence-band top, the formation energy came out at 0.45 eV at a charge of +2, −0.16 eV at +1, 6.83 eV at −1 and 13.99 eV at −2. A localised carrier's energy is from an orbital of the distorted cell without it, and moves with its band edge from r²SCAN to HSE06. Counted from the valence-band top, the runs put the level (+1/0) at 0.81 eV and the level (0/−1) at 6.17 eV.", "This defect has settled charges or levels only in r²SCAN, so no other functional confirms them.", "Across a series of dopants on Y's site in this crystal, r²SCAN, HSE06 and DD-RSH-CAM agree on the trend of the levels that all three give as values. Among 6 dopants, 28 pairs of those levels have the same charges and lie at least 5% of the gap apart in some functional, and all three put 28 of these pairs in the same order. That leaves out any level that one of them doesn't settle, on which they may agree less. On whether a dopant can turn positive, negative, both or neither anywhere in the gap, they agree for 5 of the 6 whose stable charges all three give."]}, "run_times": {"this_property": ["Our DFT code, r²SCAN single point (80 atoms, 3×3×3 k-mesh): 9 s on 16 vCPUs (AMD EPYC).", "Our DFT code, HSE06 single point with band energies (80 atoms, 2×2×2 k-mesh, bands at 1 k-point): 2.5 min on 32 vCPUs (AMD EPYC).", "Our DFT code, r²SCAN single point with band energies (80 atoms, 3×3×3 k-mesh, bands at 4 k-points): 14 s on 16 vCPUs (AMD EPYC).", "Our DFT code, r²SCAN DFPT Γ-point phonons, permittivity and Born charges with their ground state (80 atoms, 3×3×3 k-mesh, further k-points of its own for the field's response): 4.8 min on 16 vCPUs (AMD EPYC).", "pydefect, finite-size charge corrections, 30 runs: 1 to 4 s each on 4 vCPUs (AMD EPYC), summing to 71 s.", "Its runs, timed or not, include those on the perfect crystal, and any on an element, but not those behind its hull of competing phases."]}}